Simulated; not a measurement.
{"formula": "NiIr3", "space_group": "C2/m", "property": "magnetic ground state among collinear orders", "method": {"name": "r²SCAN", "program": "dft", "known_error": "On metals of V to Ni other than oxides and halides in our tests, it told rightly whether a magnet has a net moment or is an antiferromagnet in 82 of 96, made strong magnets' net moments 14% too large on average, and gave moments to 13 of 22 that have no magnetic order. Its competing phases and elements may have used any of our builds. Put on one zero, their energies agreed within 0.13 meV per atom in nine of ten, but about one magnetic run in fifty ended in another state."}, "notes": ["The moments are spins alone, and a site's is that within a sphere whose radius is about 0.4 of its atom's shortest bond.", "A label such as Ir1 counts that element's sites, in the structure's order.", "The values with spin–orbit coupling rest on a further run, with no atom moved and the spins started along c. All the others leave it out.", "Moments that are too large can reverse the polarisation's sign, as they do in iron.", "In our tests r²SCAN made most magnetic metals' net moments too large, a few by over half. A weak moment can be several times too large, and even a large one may not be real."], "caution": "Some of these results are doubtful; see the notes after them.", "values": {"magnetic_order": "ferromagnetic", "kind_of_order_is_decided_in_this_method": true, "net_moment_μB_per_formula_unit": 1.01, "magnetisation_T": 0.22, "site_moments_μB": {"Ni": 0.69, "Ir1": 0.19, "Ir2": 0.09}, "spin_polarisation_at_fermi_level_percent": -25, "with_spin_orbit": {"sizes_of_spin_moments_μB": {"Ni": 0.65, "Ir": 0.12}, "net_spin_moment_μB_per_formula_unit": 0.96}, "without_it_on_the_same_k_points": {"sizes_of_spin_moments_μB": {"Ni": 0.7, "Ir": 0.12}, "net_spin_moment_μB_per_formula_unit": 1.02}, "list_of_orders": [{"order": "parallel spins", "energy_meV_per_magnetic_atom": 0}, {"order": "spins opposed in none of the Ni–Ni pairs at 2.70 Å and 1/3 at 4.60 Å (no moment on Ir)", "energy_meV_per_magnetic_atom": 7.7}, {"order": "spins opposed in none of the Ni–Ni pairs at 2.70 Å and 2/3 at 4.60 Å (no moment on Ir)", "energy_meV_per_magnetic_atom": 9.2}, {"order": "spins opposed in all of the Ni–Ni pairs at 2.70 Å and 1/3 at 4.60 Å (no moment on Ir)", "energy_meV_per_magnetic_atom": 9.5}]}, "structure": {"cell": {"a": 8.807, "b": 2.696, "c": 4.607, "beta": 100.17}, "sites": [["Ni", "2a", 0, 0, 0], ["Ir", "2d", 0, 0.5, 0.5], ["Ir", "4i", 0.2496, 0, 0.7536]], "relaxed_in": "r²SCAN", "starting_structure": "a calculated one from the Alexandria database"}, "ground_state": {"method": "r²SCAN", "program": "dft", "energy_above_hull_meV_per_atom": 18}, "notes_on_the_results": {"notes": ["By their coarse meshes of k-points, the list's energies can be several meV off.", "The polarisation is averaged over about 0.1 eV, and is negative since it favours the minority spin.", "This is the lowest state found from 11 collinear starts. The list's distances and energies, per Ni, are from rougher runs with fewer k-points, on the structure relaxed from parallel spins. With the two compared states relaxed and with the full k-points, the best other state lies 7.0 meV per Ni higher. The list leaves out further states, from +11.7 up."]}}